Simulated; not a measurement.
{"fragment": "Al(CH3CH(CH2)CH3)Cp", "formula": "AlC9H14", "abbreviations": {"CH3CH(CH2)CH3": "isobutyl, C4H9", "Cp": "cyclopentadienyl, C5H5"}, "face": "Al₃Ta(110)", "about": "Part of a network of reactions for the thermal atomic layer deposition of Al3Ta on itself. The slab was cut from the crystal at rev-vdW-DF2's lattice (a = 3.846, c = 8.550 Å), and is 8.1 Å thick, with its lowest 57% of atoms held and Al outermost. In rev-vdW-DF2 it had the lowest surface energy of 23 endings of 9 low-index faces that aren't polar, each in its smallest cell, at chemical potentials midway between those of the film's equilibria with its two neighbouring solids. In rev-vdW-DF2's tests of this slab with Cl, CO and an adatom, a finer k-mesh than the energies' moved an energy of adsorption by up to 0.01 eV (0.7%), a wider cell (where the site was the same) by 0.01 eV (0.6%), and more held layers by 0.04 eV (2.3%), where the percentages are of those energies' mean size.", "method": "Plane-wave PAW DFT. rev-vdW-DF2 made the structures and vibrations, from starts that learned potentials proposed, and r²SCAN+rVV10, optB88-vdW and RPBE are single points on those structures. optB88-vdW is close kin to rev-vdW-DF2, so their agreement shows little, and RPBE has no dispersion, so it binds large fragments too weakly. A star marks what is adsorbed. Each fragment is alone in its cell on a clean face, where a film that grows is crowded and rough. Energies are electronic, with no zero-point energy unless they say so. The slab is Al88Ta24, with its lowest 64 atoms held, in a cell of 1.86 nm² by 27.5 Å, with a dipole correction. Its k-mesh is 2×2 shifted for structures and 3×3 shifted for energies, which are extrapolated from a Gaussian smearing of 0.2 eV. Each energy had a search for lower electronic states. rev-vdW-DF2's also tested for a magnet, and the other methods have spin only where it found one. Free molecules and solids were relaxed in rev-vdW-DF2 too, in cells and meshes of their own, and each method has one cutoff for them and the slab. Atoms count as bonded within 1.22 times the sum of their covalent radii plus 0.1 Å, and hollows of different stacking aren't told apart. Wavenumbers are with the slab held still, so by the reduced mass the stretch of a bond to one of its atoms is too low, by up to about half where that atom is much the lighter.", "search": "The learned potential PET-MAD relaxed 112 starts, which were made by docking it at random sites. It then tried 96 changes to the lowest. Another learned potential relaxed 144 more starts. DFT relaxed 4 of the proposed structures.", "known_errors": ["Against 9 binding energies of H, O and small molecules on Ru, Rh and Ir, derived from measurements, the mean absolute error was 0.33 eV (29% of the mean size) in rev-vdW-DF2, 0.49 (43%) in r²SCAN+rVV10, 0.33 (29%) in optB88-vdW and 0.29 (25%) in RPBE. In rev-vdW-DF2, all of them were too strong. RPBE's error is mostly that of NH₃ and two alkanes, which it binds too weakly or not at all. In rev-vdW-DF2, 7 differences between them of over 0.2 eV (0.61 on average) were 25% off, and 100% had the right sign. So rev-vdW-DF2 missed our pass mark (0.2 eV and 25%, with differences under 50% off and 85% right in sign). Trends between faces are barely tested. No measured case had a halogen, a precursor or a large ligand, or was on Mo or a compound.", "In all 26 whole reactions that were checked against tabulated enthalpies (of metal halides, carbonyls and RuO₄), all four methods put the way from the gaseous precursor to the film too far uphill, by a mean 1.6 to 1.9 eV a molecule (47% to 57% of the mean size). Their spread doesn't show this error, and how it's shared among the steps is unknown.", "A random 75 early fragments were searched again, about three times as hard and from another seed. In rev-vdW-DF2 that found a state over 0.1 eV lower (3% of a mean formation energy) in 6 of them, by at most 0.8 eV. The larger ones among them had had about 50 to 65 starts on PET-MAD, where later ones have 112."], "first_starts_that_became_something_else_on_PET-MAD": {"Al(Cp)* + CH3CH(CH2)CH3*": 3}, "formation_energy_eV": {"reaction": "Al(solid) + 9 CH4(g) → Al(CH3CH(CH2)CH3)(Cp)* + 11 H2(g)", "rev-vdW-DF2": 7.2, "r²SCAN+rVV10": 8.24, "optB88-vdW": 7.05, "RPBE": 9.74, "range": "2.69 eV, 33% of their mean size (1.19 eV without RPBE)", "signs": "agree"}, "in_rev-vdW-DF2": {"bonded": "Al to 3 Al and 1 Ta; C to 1 Al", "bonds_to_the_slab_Å": {"Al1–Ta(s)": [2.72], "Al1–Al(s)": [2.77, 2.92, 3.14], "C15–Al(s)": [2.42]}, "own_bonds_Å": {"Al1–C2": 2.04, "C2–C5": 1.54, "C5–C7": 1.53, "C5–C11": 1.53, "C15–C17": 1.43, "Al1–C19": 2.49, "C17–C19": 1.4, "Al1–C21": 2.21, "C19–C21": 1.45, "C15–C23": 1.41, "C21–C23": 1.42}, "bader_charge_e": -0.31, "bader_charges_e": {"Al1": 1.23, "C2": -0.68, "C5": 0.07, "C7": 0.02, "C11": 0.02, "C15": -0.26, "C17": -0.11, "C19": -0.17, "C21": -0.38, "C23": -0.1}, "work_function_eV": {"clean": 4.01, "with_it": 3.71}, "d_band_centre_of_the_bonded_atoms_when_clean_eV": 0.47, "largest_move_of_a_slab_atom_Å": 0.13, "wavenumbers_cm-1": "28 49 54 70 77 79 111 136 138 154 198 203 225 243 277 320 335 375 411 572 581 588 629 722 755 771 796 818 821 847 867 889 928 939 975 986 1010 1040 1049 1054 1105 1146 1154 1182 1239 1279 1316 1336 1342 1358 1361 1381 1405 1424 1431 1434 1445 1446 2789 2865 2898 2900 2921 2958 2985 2989 2995 3099 3106 3117 3120 3131", "poses_and_their_eV_above_it_on_the_structures_mesh": [["Al to 3 Al and 1 Ta; C to 1 Al", 0.0], ["Al to 2 Al and 1 Ta; C to 1 Al", 0.0], ["Al to 3 Al and 1 Ta; C to 1 Al", 0.07], ["Al to 2 Al and 1 Ta; C to 1 Al", 0.08]], "structure_Å": "Al1 0.00 0.00 1.52; C2 1.63 0.19 2.73; H3 1.32 -0.25 3.70; H4 2.44 -0.49 2.37; C5 2.23 1.58 3.02; H6 2.51 2.07 2.06; C7 1.21 2.50 3.69; H8 0.88 2.08 4.66; H9 0.31 2.64 3.06; H10 1.63 3.50 3.88; C11 3.51 1.48 3.84; H12 4.27 0.89 3.31; H13 3.32 0.99 4.81; H14 3.94 2.48 4.04; C15 -3.20 -1.41 2.36; H16 -4.21 -1.71 2.08; C17 -2.12 -2.32 2.60; H18 -2.15 -3.40 2.46; C19 -1.05 -1.59 3.13; H20 -0.11 -2.01 3.49; C21 -1.44 -0.20 3.19; H22 -0.95 0.57 3.79; C23 -2.79 -0.12 2.73; H24 -3.39 0.78 2.72; Ta(s) -0.49 0.16 -1.15; Al(s) -0.23 2.74 0.01; Al(s) -0.74 -2.40 0.03; Al(s) 1.99 1.07 -0.09; Al(s) -2.94 -0.66 0.07"}, "run_times": ["a search for a fragment's poses with the learned potential PET-MAD (136 atoms): 1,475 s on 16 vCPUs (AMD EPYC).", "relaxations with a learned potential, and not DFT (136 atoms): 27 s on one shared H100.", "rev-vdW-DF2 relaxation of a slab, 5 runs (112 to 136 atoms): 74 to 933 s each on 16 vCPUs (AMD EPYC, Intel Xeon).", "rev-vdW-DF2 single point on a slab, with a search for lower electronic states, 3 runs (112 to 136 atoms): 42 to 577 s each on 16 vCPUs (AMD EPYC).", "r²SCAN+rVV10 single point on a slab, with a search for lower electronic states, 2 runs (112 to 136 atoms): 257 to 771 s each on 16 vCPUs (AMD EPYC, Intel Xeon).", "optB88-vdW single point on a slab, with a search for lower electronic states, 2 runs (112 to 136 atoms): 103 to 181 s each on 16 vCPUs (AMD EPYC, Intel Xeon).", "RPBE single point on a slab, with a search for lower electronic states, 2 runs (112 to 136 atoms): 89 to 131 s each on 16 vCPUs (Intel Xeon).", "rev-vdW-DF2 force constants of an adsorbate by finite differences in the DFT code, 4 runs (136 atoms): 1,388 to 1,529 s each on 16 vCPUs (Intel Xeon)."]}